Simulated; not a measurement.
{"material": "amorphous Sn₆₅In₂₀W₁₅ oxide", "family": "amorphous oxide semiconductors", "design": {"base": "Sn", "second": "In", "second_percent": 20, "third": "W", "third_percent": 15, "fourth": null, "fourth_percent": 0}, "nominal_atomic_percent": {"In": 6.56, "O": 67.21, "Sn": 21.31, "W": 4.92}, "method": "One cell of this glass, which learned potentials quenched from the melt and DFT then relaxed. One cell's values scatter about the glass's. Springs kept the hot anions from pairing. So fast a quench leaves more disorder than a real glass has, and the composition may really crystallise or unmix. VASP then calculated the cells in r²SCAN+rVV10 at one k-point, without spin. A learned potential proposes how the ions follow a strain or a field, and directions in which it slides are pinned. That can leave one cell's modulus a fifth too high. The moduli are Voigt's averages, an upper bound. Neighbours are counted within 1.32 times the cation's usual distance to its three nearest anions, and their means are over the cations. The mean bond length averages each kind of bond's median. The formation energy is from the elements' crystals and molecules, with no correction. The electrons' responses are plain r²SCAN's. The spectrum is of independent electrons on a finer mesh, with the empty bands raised by HSE06's shift. Tauc's line is fitted where α is 30,000 to 200,000 per cm, and no gap is given where it ends well below the cells' lowest transitions. The index is at 633 nm, from ε∞ in a finite field, with that spectrum's dispersion.", "check_against_measurements": {"summary": "Against measurements on dense films and bulk glasses of oxides and oxynitrides, this method's mean error, and its root-mean-square error in a change, were: density 1% low and 5% (45 cases); Young's modulus 18% low and 21% (29 cases); index 1% high and 3% (34 cases); dielectric constant κ 3% low and 37% (76 cases); Tauc gap 13% low and 23% (31 cases, and 1 with no value). Over amorphous materials of all sorts, they were 1% high and 2% for 50 bond lengths, and 1% high and 13% for 53 coordination numbers. No formation energy or thermal conductivity was compared.", "properties": {"density": {"bar": "met", "least_change_taken_as_resolved": "12%"}, "Young's modulus": {"bar": "missed, with an error in a change of 21% (23% among films), against a bar of 11% and 64% for predicting no change", "least_change_taken_as_resolved": "26%"}, "refractive index": {"bar": "missed, with an error in a change of 4.1% among films, against a bar of 3.5% and 19% for predicting no change", "least_change_taken_as_resolved": "7%"}, "dielectric constant κ": {"bar": "missed, with an error in a change of 37% (45% among films), against a bar of 15% and 90% for predicting no change", "least_change_taken_as_resolved": "57%"}, "mean bond length": {"bar": "missed, with an error in a change of 2.7% among films, against a bar of 2% and 22% for predicting no change", "least_change_taken_as_resolved": "4%"}, "mean coordination number": {"bar": "missed, with an error in a change of 13% (15% among films), against a bar of 10% and 69% for predicting no change", "least_change_taken_as_resolved": "17%"}}}, "atoms_in_the_cell": {"In": 6, "O": 66, "Sn": 21, "W": 5}, "density_g_per_cm3": 6.67, "youngs_modulus_gpa": 102.139, "mean_coordination": 5.781, "mean_bond_length_angstrom": 2.044, "formation_energy_ev_per_atom": -1.829, "bulk_modulus_gpa": 107.391, "shear_modulus_gpa": 38.07, "failures": [], "structure_from_the_learned_potential": {"cubic_cell_side_angstrom": 10.892, "positions_angstrom": {"In": [[6.232, 8.536, 7.17], [3.175, 10.567, 8.96], [7.623, 8.137, 1.844], [6.902, 0.133, 4.705], [8.899, 2.223, 6.53], [1.29, 1.07, 1.008]], "O": [[3.594, 7.815, 6.218], [6.067, 0.829, 1.017], [8.368, 10.439, 3.383], [1.558, 6.389, 7.479], [1.647, 9.27, 5.922], [7.238, 3.657, 10.354], [3.299, 6.403, 10.009], [3.403, 2.716, 7.897], [3.74, 6.615, 1.725], [2.379, 6.923, 3.877], [1.535, 0.596, 7.868], [3.909, 5.225, 6.842], [0.985, 8.924, 2.794], [2.992, 0.805, 2.178], [7.613, 9.573, 0.137], [9.897, 5.202, 3.914], [3.404, 4.009, 1.063], [8.668, 2.495, 1.442], [10.111, 2.715, 4.813], [5.894, 6.249, 0.101], [6.583, 4.511, 1.759], [4.883, 5.28, 4.272], [8.238, 8.021, 6.645], [10.563, 7.73, 4.999], [0.127, 1.991, 10.306], [9.617, 8.687, 1.578], [3.592, 9.176, 3.423], [1.235, 5.108, 5.239], [5.036, 7.867, 8.783], [4.429, 2.814, 5.529], [8.398, 6.277, 1.183], [4.972, 10.039, 10.313], [1.17, 5.0, 2.346], [3.243, 9.055, 0.923], [9.336, 3.211, 8.282], [9.701, 5.915, 7.079], [2.425, 8.647, 8.885], [8.296, 7.8, 3.815], [2.741, 1.223, 10.278], [10.809, 0.009, 4.182], [8.433, 0.82, 10.106], [4.936, 2.907, 2.849], [7.617, 1.994, 3.767], [6.17, 3.746, 7.177], [4.397, 10.813, 7.256], [1.376, 7.2, 0.836], [7.481, 5.028, 5.174], [5.645, 8.638, 1.628], [1.406, 4.323, 9.759], [2.655, 0.567, 5.161], [7.009, 9.961, 8.484], [5.083, 0.375, 3.674], [9.91, 9.076, 9.315], [9.807, 0.409, 6.7], [7.769, 6.475, 9.269], [10.282, 0.415, 1.651], [0.742, 10.082, 10.834], [6.018, 6.508, 6.673], [10.74, 6.719, 9.359], [9.536, 4.706, 10.334], [2.103, 3.09, 4.407], [6.977, 1.278, 6.439], [5.738, 9.397, 5.394], [5.922, 1.461, 9.133], [0.324, 2.622, 2.574], [0.922, 3.44, 7.384]], "Sn": [[9.123, 2.729, 10.323], [9.572, 10.186, 0.168], [9.551, 1.47, 3.203], [0.88, 8.282, 10.063], [1.67, 2.324, 8.979], [1.511, 7.223, 5.68], [8.902, 6.487, 5.213], [4.61, 10.443, 1.832], [2.609, 3.821, 6.279], [3.715, 9.735, 5.492], [9.948, 9.142, 3.549], [9.161, 7.515, 8.323], [4.635, 7.806, 10.846], [3.431, 6.875, 8.035], [6.744, 2.5, 2.012], [5.204, 1.91, 7.253], [10.694, 4.82, 8.519], [2.127, 5.331, 0.45], [0.735, 0.172, 6.05], [4.695, 4.869, 2.305], [3.606, 1.815, 3.863]], "W": [[5.782, 4.975, 5.882], [7.524, 5.429, 10.775], [0.445, 4.133, 3.726], [6.628, 10.891, 9.934], [2.458, 8.033, 2.473]]}}, "structure_relaxed_by_dft": {"cubic_cell_side_angstrom": 10.868, "positions_angstrom": {"In": [[6.207, 8.513, 7.15], [3.145, 10.529, 8.953], [7.606, 8.154, 1.84], [6.906, 0.101, 4.686], [8.853, 2.262, 6.485], [1.295, 1.08, 1.009]], "O": [[3.565, 7.807, 6.227], [6.055, 0.828, 1.018], [8.316, 10.36, 3.316], [1.543, 6.338, 7.478], [1.613, 9.262, 5.916], [7.21, 3.633, 10.376], [3.287, 6.395, 10.006], [3.384, 2.699, 7.867], [3.734, 6.594, 1.75], [2.373, 6.914, 3.904], [1.506, 0.587, 7.86], [3.898, 5.217, 6.83], [0.978, 8.898, 2.811], [3.0, 0.818, 2.168], [7.593, 9.56, 0.135], [9.873, 5.203, 3.871], [3.456, 3.996, 1.032], [8.686, 2.491, 1.436], [10.129, 2.739, 4.779], [5.862, 6.235, 0.125], [6.616, 4.525, 1.777], [4.918, 5.294, 4.259], [8.216, 8.013, 6.624], [10.521, 7.71, 4.994], [0.125, 1.986, 10.277], [9.619, 8.649, 1.537], [3.583, 9.158, 3.419], [1.205, 5.101, 5.23], [5.026, 7.841, 8.766], [4.455, 2.844, 5.514], [8.4, 6.278, 1.186], [4.944, 10.015, 10.296], [1.182, 4.954, 2.316], [3.221, 9.031, 0.926], [9.321, 3.215, 8.248], [9.675, 5.905, 7.062], [2.399, 8.607, 8.864], [8.265, 7.753, 3.795], [2.748, 1.236, 10.26], [10.743, 0.004, 4.177], [8.407, 0.826, 10.081], [4.959, 2.912, 2.84], [7.634, 1.967, 3.752], [6.149, 3.732, 7.217], [4.367, 10.792, 7.242], [1.37, 7.171, 0.863], [7.502, 4.946, 5.211], [5.624, 8.621, 1.637], [1.403, 4.307, 9.74], [2.642, 0.586, 5.144], [6.966, 9.945, 8.463], [5.08, 0.379, 3.674], [9.888, 9.076, 9.266], [9.756, 0.443, 6.676], [7.724, 6.502, 9.275], [10.268, 0.386, 1.637], [0.768, 10.074, 10.788], [6.022, 6.483, 6.664], [10.708, 6.708, 9.354], [9.496, 4.709, 10.303], [2.131, 3.116, 4.378], [6.951, 1.281, 6.401], [5.711, 9.368, 5.377], [5.893, 1.478, 9.129], [0.366, 2.581, 2.553], [0.915, 3.429, 7.356]], "Sn": [[9.105, 2.73, 10.282], [9.56, 10.166, 0.139], [9.558, 1.468, 3.163], [0.875, 8.253, 10.076], [1.663, 2.316, 8.954], [1.483, 7.213, 5.689], [8.873, 6.455, 5.196], [4.594, 10.417, 1.839], [2.602, 3.821, 6.264], [3.693, 9.72, 5.478], [9.922, 9.103, 3.519], [9.129, 7.502, 8.307], [4.634, 7.808, 10.818], [3.418, 6.854, 8.032], [6.76, 2.501, 1.991], [5.192, 1.898, 7.246], [10.686, 4.827, 8.487], [2.139, 5.3, 0.458], [0.715, 0.19, 6.033], [4.718, 4.875, 2.295], [3.617, 1.826, 3.849]], "W": [[5.774, 4.938, 5.886], [7.511, 5.421, 10.78], [0.441, 4.116, 3.724], [6.605, 0.01, 9.922], [2.448, 7.994, 2.474]]}}, "run_times": ["melt and quench on the learned potential PET-MAD-S 1.6 (with VASP's single points, to correct its pressure), 6 runs (98 to 103 atoms): 2,652 to 3,654 s each on 16 vCPUs (AMD EPYC).", "r²SCAN+rVV10 relaxation in VASP, 6 runs (98 to 103 atoms): 1,383 to 2,604 s each on 16 vCPUs (AMD EPYC, Intel Xeon).", "r²SCAN response to a field in VASP, 4 runs (98 to 103 atoms): 1,651 to 4,734 s each on 16 vCPUs (AMD EPYC).", "r²SCAN+rVV10 force constants in VASP, 4 runs (98 to 103 atoms): 699 to 1,633 s each on 16 vCPUs (AMD EPYC).", "r²SCAN+rVV10 elastic constants in VASP, 5 runs (98 to 101 atoms): 1,216 to 2,216 s each on 16 vCPUs (AMD EPYC, Intel Xeon).", "HSE06 levels in VASP, 4 runs (98 to 103 atoms): 192 to 256 s each on 16 vCPUs (AMD EPYC).", "r²SCAN optical spectrum in VASP, 4 runs (98 to 103 atoms): 1,308 to 2,055 s each on 16 vCPUs (AMD EPYC).", "r²SCAN+rVV10 elastic constants in VASP, with no result: 1,546 s on 16 vCPUs (AMD EPYC)."]}